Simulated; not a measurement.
{"formula": "Sr2MnPd4As3", "space_group": "P-4m2", "property": "Bader charges", "method": {"name": "r²SCAN, with Bader's analysis of the density", "program": "our DFT code", "known_error": "In our tests on over 100 crystals, our DFT code's and VASP's mean charges of an element differed by 0.01 e in the median, and by about 0.3 e at most, in perchlorates, where our DFT code's match a calculation with all the electrons."}, "notes": ["Sites are numbered by element in the order of the structure's list, and are given only where an element's atoms differ by 0.05 e or more.", "A Bader charge is not an oxidation state: in a salt it's usually smaller, and in an alloy it also counts how the atoms share the space.", "Our own script averages the atoms' charges, and gives any maximum of the density on a bond between two like atoms of a non-metal or metalloid to those atoms.", "Electrons between the atoms, as in an electride, count as an atom's unless the density has a maximum there.", "The remaining notes are on the crystal's structure and ground state.", "r²SCAN can give a metal moments that are too large, or that the real one lacks, and can choose the wrong order."], "values": {"mean_charges_e": {"Sr": 1.41, "Mn": 0.75, "Pd": -0.54, "As": -0.47}, "charges_of_unlike_sites_e": {"Pd1": -0.31, "Pd2": -0.31, "Pd3": -0.77, "As1": -0.54, "As2": -0.44}, "mean_basin_volumes_Å3": {"Sr": 18.1, "Mn": 14.4, "Pd": 20.9, "As": 21.4}}, "structure": {"cell": {"a": 4.354, "c": 10.467}, "sites": [["Sr", "2g", 0, 0.5, 0.2577], ["Mn", "1a", 0, 0, 0], ["Pd", "1c", 0.5, 0.5, 0.5], ["Pd", "1d", 0, 0, 0.5], ["Pd", "2g", 0, 0.5, 0.8692], ["As", "1b", 0.5, 0.5, 0], ["As", "2g", 0, 0.5, 0.6303]], "relaxed_in": "r²SCAN", "starting_structure": "a calculated one from the Alexandria database"}, "ground_state": {"method": "r²SCAN", "program": "our DFT code", "energy_above_hull_meV_per_atom": 84, "magnetic_order": "antiferromagnetic"}, "repeats": [{"of": "Bader's analysis", "report": ["The program critic2 divided VASP's r²SCAN density of our DFT code's structure among the atoms by Bader's method.", "Bader charges, in e, as each element's mean: Sr +1.41, Mn +0.75, Pd −0.55 and As −0.45.", "Where an element's atoms differ, their charges by site are: Pd1 −0.33, Pd2 −0.32, Pd3 −0.78, As1 −0.52 and As2 −0.42."]}], "run_times": {"this_property": ["Our DFT code, r²SCAN single point with Bader charges (20 atoms, 216 k-points, spin-polarised): 2.9 min on 16 vCPUs (Intel Xeon)."]}}